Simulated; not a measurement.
{"material": "Er₅Ga₃ on InGaP₂(001)", "family": "metallic compounds on III–V and II–VI semiconductors", "design": {"semiconductor": "InGaP2", "face": "(001)", "contact": "Er5Ga3"}, "name": "Er₅Ga₃ on InGaP₂(001)", "semiconductor": "InGaP2", "semiconductor_face": "(001)", "contact": "Er5Ga3", "contact_structure": "relaxed from COD 1525047", "contact_space_group": "P6_3/mcm", "spin": "none, so any magnetic order is left out", "terminating_element": null, "segregated_element": null, "method": "Periodic cells of alternating semiconductor and contact, each with two interfaces and its own orientation of the contact, which takes the strain. The learned potential PET-MAD chose each cell's endings and arrangement. Our DFT code then relaxed all but the semiconductor's middle in r²SCAN (PAW, 480 eV). A barrier joins r²SCAN's Fermi level to the bulk's HSE06 band edges through the electrostatic potential in that middle, with spin–orbit coupling in the valence edge. It and the interface energy are means of the cell's two interfaces. The interface energy is against the bulk semiconductor and the strained contact, whose strain energy is the learned potential's, at the chemical potentials given, which are in the middle of any range that is left free, and against the pure element for any added atoms. That with no reservoir has each cell at the potentials that favour it least, of those that the two crystals allow with the difference between the two mixed elements held as given. A relaxation has settled once its forces are under 0.12 eV/Å and the next step promises under 0.03 eV, or once they are under 0.35 eV/Å and two steps have gained under 0.03 eV.", "check_against_measurements": {"summary": "This method failed its comparison with measurements on such contacts. Against 47 published barriers of cleanly laid contacts on III–V crystals, nearly all pure metals and two on an antimony-covered face, it was 0.30 eV off (root mean square), and 0.19 eV too low on average. The difference between two contacts on one crystal was 0.22 eV off, which is worse than the 0.17 eV of predicting none, though the difference between two semiconductors under one metal did beat that. These compounds, the ordered alloys and interface energies are unchecked. So these values are this method's, and aren't known to be a real contact's.", "properties": {}}, "known_limit": "Where our DFT code holds a lanthanide's 4f shell in the core, it uses pslibrary's PAW files with an added f projector. That projector was set by agreement with VASP, so a repeat in VASP isn't wholly independent.", "notes": ["the 4f electrons of Er are held in the core, as for a trivalent atom", "every interface is clean and at 0 K; the search lets the outer 3 to 4 Å of each crystal mix, which for a reactive metal can take up most or all of the contact, as that may be only 11 Å thick", "the search is short and can miss the lowest arrangement, and the barriers have no image lowering or band bending", "the k-mesh is shifted to leave out the zone's centre, so states at a band's very edge aren't sampled; a negative barrier means that the Fermi level lies in the band, and its size is rough", "VASP supplied the band edges' small steps from the k-mesh to the true extrema, and the spin–orbit shift", "the learned potential was given Y in place of Er", "the two mixed elements' chemical potentials differ as the energies of formation of InP and GaP do, or as nearly as the contact allows", "InGaP₂ is an ordered crystal, which stands for the alloy with equal parts"], "caution": "Some of these results are doubtful; see the notes after them.", "electron_barrier_eV": 0.78, "hole_barrier_eV": 0.95, "hse06_band_gap_eV": 1.73, "interface_energy_J_per_m2": -2.15, "interface_energy_with_no_reservoir_J_per_m2": -1.68, "values_are": "means over the cells", "cells_without_a_result": 0, "barrier_standard_error_eV": 0.33, "barrier_standard_error_is": "from the difference between a cell's two interfaces", "chemical_potentials_against_the_elements_eV": {"In": -0.35, "Ga": -0.64, "P": -0.35, "Er": -0.54}, "cells": [{"contact_face": "(10-10)", "contact_strains_percent": [-5.6, -6.6], "area_angstrom2": 96.1, "formula": "Er42Ga40In24P55", "electron_barrier_eV": 0.78, "hole_barrier_eV": 0.95, "interface_energy_J_per_m2": -2.15, "rough_electron_barriers_at_the_semiconductors_upper_and_lower_faces_from_the_field_in_its_middle_eV": [1.11, 0.45], "depth_of_the_deepest_atom_whose_bonding_differs_from_the_bulks_angstrom": 4.3, "k_mesh": [4, 2, 1], "largest_force_eV_per_angstrom": 0.041, "relaxation_settled": true, "thickest_mixed_layer_angstrom": 6.3, "contact_atoms": 58, "contact_atoms_over_3.6_angstrom_from_the_semiconductors": 20, "structure_from_the_learned_potential": {"lattice_angstrom": [[8.004, 0.0, 0.0], [0.0, 12.006, 0.0], [3.656, -2.221, 39.329]], "species": ["Er", "Ga", "Ga", "Er", "P", "Er", "Ga", "Er", "P", "Ga", "P", "Er", "Er", "Er", "P", "Er", "P", "Er", "Er", "P", "P", "In", "In", "In", "Er", "Er", "In", "In", "In", "Er", "P", "P", "P", "P", "P", "P", "Ga", "Ga", "Ga", "Ga", "Ga", "Ga", "P", "P", "P", "P", "P", "P", "In", "In", "In", "In", "In", "In", "P", "P", "P", "P", "P", "P", "Ga", "Ga", "Ga", "Ga", "Ga", "Ga", "P", "P", "P", "P", "P", "P", "In", "In", "In", "In", "In", "In", "P", "P", "P", "P", "P", "P", "Ga", "Ga", "Ga", "Ga", "Ga", "Ga", "P", "P", "P", "P", "P", "P", "In", "In", "In", "In", "In", "In", "P", "P", "P", "P", "P", "Ga", "Er", "Er", "Er", "Ga", "P", "Ga", "Er", "Ga", "Er", "P", "Ga", "P", "Er", "P", "Er", "Er", "Er", "P", "P", "Ga", "Er", "Er", "Er", "P", "Er", "Ga", "Ga", "Ga", "Ga", "Er", "Er", "Er", "Er", "Er", "Er", "Er", "Er", "Ga", "Ga", "Ga", "Ga", "Ga", "Ga", "Ga", "Ga", "Er", "Er", "Er", "Er", "Er", "Er", "Er", "Er"], "cartesian_positions_angstrom": [[7.197, 1.408, -16.087], [4.495, 2.15, -16.062], [6.688, 10.343, -15.935], [7.607, 7.55, -15.898], [1.612, 0.454, -15.79], [4.272, 4.912, -15.745], [4.673, 8.012, -15.62], [4.004, 11.351, -15.537], [2.328, 8.894, -15.548], [7.283, 4.286, -15.22], [6.547, 11.77, -13.966], [1.959, 2.507, -13.995], [1.102, 10.526, -13.654], [2.067, 6.938, -13.305], [7.579, 8.194, -13.228], [5.402, 2.183, -13.118], [3.697, 4.521, -13.041], [6.084, 5.989, -12.997], [5.184, 9.622, -12.862], [3.347, 0.228, -12.846], [2.72, 9.002, -11.678], [7.247, 11.672, -11.269], [0.624, 2.307, -11.04], [0.433, 5.334, -10.975], [3.327, 4.09, -10.305], [2.535, 11.472, -10.298], [5.947, 6.558, -9.86], [5.891, 2.119, -9.918], [6.016, 9.508, -9.767], [2.018, 7.899, -9.308], [3.769, 1.937, -8.482], [0.214, 9.995, -8.47], [3.904, 6.005, -8.338], [0.02, 2.039, -8.438], [0.041, 6.079, -8.338], [3.935, 9.979, -8.311], [0.027, 0.003, -7.122], [0.01, 4.024, -7.092], [-0.012, 8.094, -6.988], [3.997, 11.995, -6.988], [3.968, 3.947, -7.003], [4.061, 8.022, -6.926], [6.038, 0.002, -5.761], [6.004, 3.994, -5.757], [6.039, 8.01, -5.694], [1.982, 12.015, -5.72], [1.976, 4.0, -5.716], [2.018, 7.996, -5.691], [6.003, 10.005, -4.164], [6.003, 2.001, -4.164], [6.003, 6.003, -4.164], [2.001, 10.005, -4.164], [2.001, 2.001, -4.164], [2.001, 6.003, -4.164], [8.004, 10.005, -2.616], [0.0, 2.001, -2.616], [0.0, 6.003, -2.616], [4.002, 10.005, -2.616], [4.002, 2.001, -2.616], [4.002, 6.003, -2.616], [0.0, 0.0, -1.308], [0.0, 4.002, -1.308], [0.0, 8.004, -1.308], [4.002, 12.006, -1.308], [4.002, 4.002, -1.308], [4.002, 8.004, -1.308], [6.003, 0.0, 0.0], [6.003, 4.002, 0.0], [6.003, 8.004, 0.0], [2.001, 12.006, 0.0], [2.001, 4.002, 0.0], [2.001, 8.004, 0.0], [6.003, 10.005, 1.549], [6.003, 2.001, 1.549], [6.003, 6.003, 1.549], [2.001, 10.005, 1.549], [2.001, 2.001, 1.549], [2.001, 6.003, 1.549], [8.004, 10.005, 3.098], [0.0, 2.001, 3.098], [0.0, 6.003, 3.098], [4.002, 10.005, 3.098], [4.002, 2.001, 3.098], [4.002, 6.003, 3.098], [0.0, 0.0, 4.406], [0.0, 4.002, 4.406], [0.0, 8.004, 4.406], [4.002, 12.006, 4.406], [4.002, 4.002, 4.406], [4.002, 8.004, 4.406], [6.011, -0.054, 5.67], [5.998, 4.03, 5.792], [5.977, 7.929, 5.792], [2.007, 12.055, 5.615], [2.002, 4.038, 5.697], [2.002, 8.055, 5.738], [1.43, 2.005, 7.077], [6.534, 1.933, 7.144], [1.954, 10.163, 7.209], [1.97, 6.026, 7.259], [6.002, 9.987, 7.287], [5.869, 5.974, 7.539], [3.937, 10.012, 8.862], [8.021, 6.069, 8.954], [8.01, 10.18, 8.916], [2.93, 1.918, 9.106], [3.736, 6.0, 9.216], [5.352, 1.497, 9.392], [1.842, 8.18, 9.878], [0.534, 0.653, 10.102], [1.728, 4.146, 10.2], [3.517, 11.934, 10.358], [6.958, 2.879, 10.78], [7.04, 7.294, 11.035], [5.574, 9.911, 11.215], [6.735, 4.947, 11.832], [4.078, 6.382, 12.197], [3.029, 9.067, 12.271], [1.062, 6.014, 12.392], [2.63, 2.296, 12.426], [5.288, 1.425, 12.488], [7.614, 11.635, 12.586], [2.396, 11.674, 13.126], [0.201, 2.756, 13.357], [0.507, 8.823, 13.357], [5.908, 8.119, 13.489], [5.423, 4.142, 13.867], [2.005, 6.505, 14.721], [7.094, 6.049, 15.063], [3.737, 8.9, 15.061], [3.25, 2.778, 15.178], [1.076, 4.308, 15.403], [7.26, 11.723, 15.329], [4.349, 11.986, 15.381], [4.285, 5.688, 15.553], [6.144, 2.341, 15.556], [6.516, 8.87, 15.667], [0.696, 8.485, 17.274], [0.434, 2.582, 17.424], [2.183, 11.54, 17.296], [2.241, 5.528, 17.566], [4.921, 1.175, 18.152], [5.05, 7.185, 18.058], [5.684, 10.186, 18.087], [5.567, 4.176, 18.054], [3.007, 9.006, 18.785], [2.916, 2.992, 18.85], [7.698, 0.074, 18.704], [7.708, 6.028, 18.686], [6.977, 8.232, 19.966], [6.894, 2.354, 20.077], [3.636, 11.199, 20.06], [3.738, 5.254, 20.232], [0.903, 10.159, 20.55], [0.988, 4.179, 20.612], [1.626, 1.153, 20.721], [1.647, 7.188, 20.759], [4.639, 8.514, 21.55], [4.485, 2.663, 21.573], [6.098, 11.753, 21.382], [6.316, 5.579, 21.332]]}, "structure_relaxed_in_r2scan": {"lattice_angstrom": [[8.004, 0.0, 0.0], [0.0, 12.006, 0.0], [3.654, -1.711, 38.702]], "species": ["Er", "Ga", "Ga", "Er", "P", "Er", "Ga", "Er", "P", "Ga", "P", "Er", "Er", "Er", "P", "Er", "P", "Er", "Er", "P", "P", "In", "In", "In", "Er", "Er", "In", "In", "In", "Er", "P", "P", "P", "P", "P", "P", "Ga", "Ga", "Ga", "Ga", "Ga", "Ga", "P", "P", "P", "P", "P", "P", "In", "In", "In", "In", "In", "In", "P", "P", "P", "P", "P", "P", "Ga", "Ga", "Ga", "Ga", "Ga", "Ga", "P", "P", "P", "P", "P", "P", "In", "In", "In", "In", "In", "In", "P", "P", "P", "P", "P", "P", "Ga", "Ga", "Ga", "Ga", "Ga", "Ga", "P", "P", "P", "P", "P", "P", "In", "In", "In", "In", "In", "In", "P", "P", "P", "P", "P", "Ga", "Er", "Er", "Er", "Ga", "P", "Ga", "Er", "Ga", "Er", "P", "Ga", "P", "Er", "P", "Er", "Er", "Er", "P", "P", "Ga", "Er", "Er", "Er", "P", "Er", "Ga", "Ga", "Ga", "Ga", "Er", "Er", "Er", "Er", "Er", "Er", "Er", "Er", "Ga", "Ga", "Ga", "Ga", "Ga", "Ga", "Ga", "Ga", "Er", "Er", "Er", "Er", "Er", "Er", "Er", "Er"], "cartesian_positions_angstrom": [[7.145, 0.796, -15.924], [4.574, 1.895, -15.875], [6.671, 9.816, -15.6], [7.979, 7.241, -15.616], [1.606, 0.112, -15.61], [4.0, 4.659, -15.705], [4.825, 7.684, -15.356], [4.005, 11.058, -15.114], [2.438, 8.668, -15.353], [6.879, 3.659, -15.403], [6.417, 11.311, -13.691], [1.792, 2.402, -14.03], [1.098, 10.286, -13.476], [2.652, 6.939, -13.11], [7.951, 7.46, -12.877], [5.202, 1.79, -13.008], [3.646, 4.239, -13.056], [6.217, 5.28, -12.945], [5.67, 8.926, -12.581], [3.0, 0.309, -12.731], [2.998, 9.106, -11.613], [7.281, 11.662, -11.168], [0.666, 2.438, -11.047], [0.707, 5.531, -11.003], [3.492, 4.206, -10.346], [2.458, 11.459, -10.222], [5.796, 6.602, -10.086], [5.846, 2.038, -9.957], [6.048, 9.557, -9.622], [2.106, 7.937, -9.325], [3.698, 1.989, -8.522], [0.292, 10.038, -8.427], [3.87, 6.042, -8.324], [-0.034, 2.087, -8.479], [-0.07, 6.201, -8.474], [3.933, 10.016, -8.27], [0.045, 0.059, -7.121], [-0.041, 4.098, -7.178], [0.023, 8.109, -7.002], [3.992, 12.055, -6.994], [3.925, 3.976, -7.004], [4.063, 8.037, -6.902], [6.042, 0.018, -5.768], [5.981, 4.011, -5.776], [6.061, 8.016, -5.696], [1.988, 12.034, -5.712], [1.916, 4.016, -5.742], [2.02, 7.998, -5.681], [6.003, 10.005, -4.164], [6.003, 2.001, -4.164], [6.003, 6.003, -4.164], [2.001, 10.005, -4.164], [2.001, 2.001, -4.164], [2.001, 6.003, -4.164], [8.004, 10.005, -2.616], [0.0, 2.001, -2.616], [0.0, 6.003, -2.616], [4.002, 10.005, -2.616], [4.002, 2.001, -2.616], [4.002, 6.003, -2.616], [0.0, 0.0, -1.308], [0.0, 4.002, -1.308], [0.0, 8.004, -1.308], [4.002, 12.006, -1.308], [4.002, 4.002, -1.308], [4.002, 8.004, -1.308], [6.003, 0.0, 0.0], [6.003, 4.002, 0.0], [6.003, 8.004, 0.0], [2.001, 12.006, 0.0], [2.001, 4.002, 0.0], [2.001, 8.004, 0.0], [6.003, 10.005, 1.549], [6.003, 2.001, 1.549], [6.003, 6.003, 1.549], [2.001, 10.005, 1.549], [2.001, 2.001, 1.549], [2.001, 6.003, 1.549], [8.004, 10.005, 3.098], [0.0, 2.001, 3.098], [0.0, 6.003, 3.098], [4.002, 10.005, 3.098], [4.002, 2.001, 3.098], [4.002, 6.003, 3.098], [0.0, 0.0, 4.406], [0.0, 4.002, 4.406], [0.0, 8.004, 4.406], [4.002, 12.006, 4.406], [4.002, 4.002, 4.406], [4.002, 8.004, 4.406], [6.016, -0.052, 5.679], [6.0, 4.017, 5.788], [5.978, 7.93, 5.806], [2.004, 12.035, 5.625], [2.003, 4.026, 5.692], [2.003, 8.043, 5.744], [1.446, 1.993, 7.089], [6.571, 1.933, 7.17], [1.94, 10.138, 7.231], [1.983, 6.002, 7.27], [6.017, 9.989, 7.321], [5.839, 5.954, 7.542], [3.938, 9.976, 8.881], [8.019, 6.016, 8.944], [8.017, 10.194, 8.964], [2.889, 1.936, 9.174], [3.737, 5.985, 9.231], [5.299, 1.579, 9.377], [1.823, 8.147, 9.876], [0.584, 0.656, 10.134], [1.685, 4.127, 10.25], [3.54, 11.901, 10.358], [6.97, 2.828, 10.811], [7.026, 7.251, 10.948], [5.554, 9.882, 11.215], [6.709, 4.914, 11.861], [4.029, 6.374, 12.126], [2.968, 9.048, 12.216], [1.052, 6.006, 12.345], [2.597, 2.319, 12.402], [5.274, 1.432, 12.466], [7.605, 11.6, 12.511], [2.365, 11.699, 13.124], [0.189, 2.696, 13.39], [0.452, 8.857, 13.253], [5.854, 8.068, 13.343], [5.377, 4.095, 13.908], [1.903, 6.583, 14.684], [7.045, 6.1, 14.937], [3.659, 8.914, 14.915], [3.148, 2.747, 15.159], [1.022, 4.363, 15.328], [7.484, 11.701, 15.24], [4.517, 11.949, 15.229], [4.216, 5.727, 15.385], [6.05, 2.172, 15.448], [6.412, 8.95, 15.447], [0.676, 8.633, 16.997], [0.294, 2.617, 17.29], [2.297, 11.674, 17.051], [2.22, 5.511, 17.472], [5.085, 1.208, 18.087], [4.991, 7.236, 17.821], [5.6, 10.221, 17.796], [5.466, 4.252, 17.717], [3.002, 9.07, 18.486], [2.893, 2.842, 18.356], [7.754, -0.098, 18.257], [7.648, 6.08, 18.344], [6.989, 8.281, 19.551], [6.906, 2.683, 19.995], [3.622, 11.233, 19.804], [3.809, 5.593, 20.082], [0.875, 10.187, 20.149], [1.243, 4.254, 20.41], [1.546, 1.172, 20.249], [1.599, 7.323, 20.441], [4.669, 8.579, 21.182], [4.34, 2.778, 21.103], [6.166, 11.891, 21.012], [6.45, 5.695, 20.984]]}}], "notes_on_the_results": {"notes": ["in its cell the two crystals have mixed, so the interface isn't abrupt: the barrier there is that of the mixed layer found, and not of the contact's own crystal and face, and the interface energy includes the heat of that reaction, as far as this thin cell and short search let it go", "the search could add or remove atoms at the chemical potentials given, as if from a reservoir, and the interface energy includes what that gained; had the two crystals been their only source, with pure elements left over or the alloy's proportions shifted, the same cells would give −1.68 J/m², or less if those elements reacted in turn", "the learned potential has this contact's own cell up to 4% from r²SCAN's, so its choice of cells, and the strain energy that the interface energy rests on, are less sure", "along (001) this ordered alloy is a stack of pure planes, and the search tried only three of each face's four endings, so which parent compound's layer meets the contact, and a surplus of up to a plane, may come from that limit or from only a slight preference"]}, "run_times": ["structure search with the learned potential PET-MAD (161 atoms): 867 s on 16 vCPUs (AMD EPYC).", "r²SCAN relaxation in our DFT code (161 atoms): 608 s on 16 vCPUs (AMD EPYC).", "r²SCAN single point in our DFT code (161 atoms): 983 s on 16 vCPUs (AMD EPYC)."]}